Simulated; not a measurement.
{"formula": "Na4ZrMo4O16", "space_group": "I4_1/a", "property": "electric field gradients and quadrupole couplings", "method": {"name": "r²SCAN", "program": "dft", "known_error": "In our tests on 74 crystals, 83 quadrupole couplings of various elements lay typically 10% from the measured ones, and within 25% four times in five, though small ones can be far off."}, "notes": ["The gradients are for atoms at rest. Vzz is the tensor's principal value of largest size. A coupling is the size of eQVzz/h, for the isotope's tabulated quadrupole moment Q (Stone, IAEA, INDC(NDS)-0833, 2021). A site's number counts its element's sites in the structure's order.", "The remaining notes are on the crystal's structure and ground state.", "In a wide-gap oxide of Ti, V, Nb, Ta, Mo or W, the gap in r²SCAN is typically 0 to 15% below the measured edge of absorption, by our tests."], "values": {"sites": {"Na": {"Vzz_1e21_V_per_m2": 1.25, "asymmetry": 0.48, "Vzz_axis": "at 79° to its shortest bond (to O)", "isotope": "23Na", "quadrupole_coupling_size_MHz": 3.13, "highest_NQR_line_MHz": 1.63}, "Zr": {"Vzz_1e21_V_per_m2": -4.08, "asymmetry": 0.0, "isotope": "91Zr", "quadrupole_coupling_size_MHz": 17.4, "highest_NQR_line_MHz": 5.21}, "Mo": {"Vzz_1e21_V_per_m2": -5.61, "asymmetry": 0.7, "isotope": "95Mo", "quadrupole_coupling_size_MHz": 2.98, "highest_NQR_line_MHz": 0.83}, "O1": {"Vzz_1e21_V_per_m2": -1.54, "asymmetry": 0.66, "isotope": "17O", "quadrupole_coupling_size_MHz": 0.956, "highest_NQR_line_MHz": 0.268}, "O2": {"Vzz_1e21_V_per_m2": 4.05, "asymmetry": 0.22, "isotope": "17O", "quadrupole_coupling_size_MHz": 2.51, "highest_NQR_line_MHz": 0.745}, "O3": {"Vzz_1e21_V_per_m2": 3.62, "asymmetry": 0.42, "isotope": "17O", "quadrupole_coupling_size_MHz": 2.24, "highest_NQR_line_MHz": 0.651}, "O4": {"Vzz_1e21_V_per_m2": -1.7, "asymmetry": 0.46, "isotope": "17O", "quadrupole_coupling_size_MHz": 1.05, "highest_NQR_line_MHz": 0.304}}}, "structure": {"origin_choice": 2, "cell": {"a": 11.076, "c": 11.565}, "sites": [["Na", "16f", 0.1132, 0.0256, 0.347], ["Zr", "4a", 0, 0.25, 0.125], ["Mo", "16f", 0.0861, 0.0698, 0.876], ["O", "16f", 0.0442, 0.3997, 0.799], ["O", "16f", 0.0575, 0.3617, 0.2743], ["O", "16f", 0.0793, 0.4198, 0.0576], ["O", "16f", 0.1751, 0.4569, 0.4699]], "relaxed_in": "r²SCAN", "starting_structure": "a measured one from the Crystallography Open Database"}, "ground_state": {"method": "r²SCAN", "program": "dft", "energy_above_hull_meV_per_atom": 0, "magnetic_order": "none"}, "run_times": {"this_property": ["r²SCAN single point with electric field gradients (50 atoms, 4×4×4 k-mesh): 20 s on 16 vCPUs (AMD EPYC)."]}}